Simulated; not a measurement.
{"material": "La on 4H-SiC(000-1)", "family": "contacts to silicon carbide", "design": {"semiconductor": "4H-SiC", "face": "(000-1)", "contact": "La"}, "name": "La on 4H-SiC(000-1)", "semiconductor": "4H-SiC", "semiconductor_face": "(000-1)", "contact": "La", "contact_structure": "fcc", "contact_space_group": "Fm-3m", "spin": "none, so any magnetic order is left out", "terminating_element": null, "segregated_element": null, "method": "Periodic cells of alternating semiconductor and contact, each with two interfaces and its own orientation of the contact, which takes the strain. The learned potential PET-MAD chose each cell's endings and arrangement. Our DFT code then relaxed all but the semiconductor's middle in r²SCAN (PAW, 480 eV). A barrier joins r²SCAN's Fermi level to the bulk's HSE06 band edges through the electrostatic potential in that middle, with spin–orbit coupling in the valence edge. It is the named face's, and the interface energy is the mean of that face's and the opposite one's. The interface energy is against the bulk semiconductor and the strained contact, whose strain energy is the learned potential's, at the chemical potentials given, which are in the middle of any range that is left free, and against the pure element for any added atoms. That with no reservoir has each cell at the potentials that favour it least, of those that the two crystals allow. A relaxation has settled once its forces are under 0.12 eV/Å and the next step promises under 0.03 eV, or once they are under 0.35 eV/Å and two steps have gained under 0.03 eV.", "check_against_measurements": {"summary": "This method failed its comparison with measurements on such contacts. Against 8 published barriers of cleanly laid or reacted contacts on bare 6H-SiC, it was 0.39 eV off (root mean square), and 0.18 eV too high on average. Seven more, on oxygen-covered 3C-SiC, were 0.71 eV too low. Over all 15, the difference between two contacts was 0.51 eV off, which is worse than the 0.41 eV of predicting none, and had the right sign in only 12 of 23 pairs that differ by 0.2 eV or more. Most compounds, and interface energies, are unchecked. The calculated gaps are 0.11 to 0.14 eV under the measured ones in Hara's thesis (Kyoto University). So these values are this method's, and aren't known to be a real contact's.", "properties": {}}, "notes": ["with one cell, the barrier is that of the arrangement found, and another search could give a different one", "on this polar face the barrier is rough, as the potential's slope in the semiconductor's middle is followed in a straight line to the face", "every interface is clean and at 0 K; the search lets the outer 3 to 4 Å of each crystal mix, which for a reactive metal can take up most or all of the contact, as that may be only 11 Å thick", "the search is short and can miss the lowest arrangement, and the barriers have no image lowering or band bending", "the k-mesh is shifted to leave out the zone's centre, so states at a band's very edge aren't sampled; a negative barrier means that the Fermi level lies in the band, and its size is rough", "VASP supplied the band edges' small steps from the k-mesh to the true extrema, and the spin–orbit shift", "the search could add or remove outer atoms, so the element that meets the contact needn't be the one that usually ends this face"], "caution": "Some of these results are doubtful; see the notes after them.", "electron_barrier_eV": 2.08, "hole_barrier_eV": 1.05, "hse06_band_gap_eV": 3.14, "interface_energy_J_per_m2": 0.98, "interface_energy_with_no_reservoir_J_per_m2": 1.15, "values_are": "means over the cells", "cells_without_a_result": 0, "barrier_standard_error_eV": 0.27, "barrier_standard_error_is": "from the 0.27 eV by which such a contact's cells usually scatter", "chemical_potentials_against_the_elements_eV": {"Si": -0.36, "C": -0.36, "La": 0.0}, "cells": [{"contact_face": "(111)", "contact_strains_percent": [-5.0, -5.0], "area_angstrom2": 32.8, "formula": "C29La15Si31", "electron_barrier_eV": 2.08, "hole_barrier_eV": 1.05, "interface_energy_J_per_m2": 0.98, "rough_electron_barrier_at_the_opposite_face_eV": 1.33, "k_mesh": [6, 6, 1], "largest_force_eV_per_angstrom": 0.103, "relaxation_settled": true, "thickest_mixed_layer_angstrom": 0.0, "contact_atoms": 15, "contact_atoms_over_3.6_angstrom_from_the_semiconductors": 9, "structure_from_the_learned_potential": {"lattice_angstrom": [[6.152, 0.0, 0.0], [3.076, 5.327, 0.0], [1.449, -0.86, 35.498]], "species": ["La", "La", "La", "C", "Si", "Si", "C", "C", "C", "C", "Si", "Si", "Si", "Si", "Si", "Si", "C", "C", "C", "C", "Si", "Si", "Si", "Si", "C", "C", "C", "C", "Si", "Si", "Si", "Si", "C", "C", "C", "C", "Si", "Si", "Si", "Si", "C", "C", "C", "C", "Si", "Si", "Si", "Si", "C", "C", "C", "C", "Si", "Si", "Si", "Si", "C", "C", "C", "C", "Si", "Si", "Si", "La", "La", "La", "La", "La", "La", "La", "La", "La", "La", "La", "La"], "cartesian_positions_angstrom": [[6.546, 2.936, -11.777], [3.334, 1.263, -10.352], [3.509, 4.786, -10.397], [6.04, 4.068, -9.849], [1.505, 0.919, -7.884], [6.131, 3.66, -8.025], [3.114, 1.698, -7.265], [7.694, 4.413, -7.232], [4.57, 4.455, -7.27], [6.174, 1.876, -7.252], [4.729, 0.855, -7.842], [3.058, 3.476, -7.831], [3.087, 1.754, -5.352], [4.599, 4.445, -5.364], [6.158, 1.809, -5.358], [7.689, 4.433, -5.347], [4.63, 0.888, -4.727], [6.142, 3.57, -4.719], [1.535, 0.893, -4.73], [3.075, 3.538, -4.727], [4.614, 0.888, -2.832], [6.152, 3.552, -2.832], [1.538, 0.888, -2.832], [3.076, 3.552, -2.832], [0.0, 0.0, -2.209], [7.69, 2.664, -2.209], [6.152, 5.327, -2.209], [4.614, 2.664, -2.209], [0.0, 0.0, -0.315], [7.69, 2.664, -0.315], [6.152, 5.327, -0.315], [4.614, 2.664, -0.315], [4.614, 0.888, 0.315], [6.152, 3.552, 0.315], [1.538, 0.888, 0.315], [3.076, 3.552, 0.315], [4.614, 0.888, 2.203], [6.152, 3.552, 2.203], [1.538, 0.888, 2.203], [3.076, 3.552, 2.203], [3.076, 1.776, 2.826], [4.614, 4.44, 2.826], [6.152, 1.776, 2.826], [7.69, 4.44, 2.826], [3.076, 1.775, 4.726], [4.613, 4.438, 4.726], [6.15, 1.775, 4.721], [7.689, 4.439, 4.726], [4.616, 0.888, 5.348], [6.151, 3.547, 5.347], [1.534, 0.889, 5.346], [3.075, 3.551, 5.38], [1.568, 0.867, 7.24], [6.15, 3.584, 7.243], [4.583, 0.869, 7.243], [3.076, 3.549, 7.285], [4.626, 2.654, 7.858], [7.676, 2.653, 7.855], [6.151, 0.012, 7.855], [3.075, -0.003, 7.849], [7.446, 2.518, 9.726], [6.157, 0.281, 9.724], [4.863, 2.525, 9.732], [3.087, -0.004, 10.444], [3.056, 3.586, 12.111], [6.185, 1.763, 12.341], [6.234, 5.147, 14.294], [0.38, 1.381, 15.682], [3.123, 3.1, 15.621], [4.616, 0.457, 17.953], [1.709, 2.26, 19.119], [4.896, 4.11, 17.969], [5.402, 2.156, 21.336], [2.994, 4.314, 21.33], [2.97, 0.02, 21.53]]}, "structure_relaxed_in_r2scan": {"lattice_angstrom": [[6.152, 0.0, 0.0], [3.076, 5.327, 0.0], [1.325, -0.716, 35.677]], "species": ["La", "La", "La", "C", "Si", "Si", "C", "C", "C", "C", "Si", "Si", "Si", "Si", "Si", "Si", "C", "C", "C", "C", "Si", "Si", "Si", "Si", "C", "C", "C", "C", "Si", "Si", "Si", "Si", "C", "C", "C", "C", "Si", "Si", "Si", "Si", "C", "C", "C", "C", "Si", "Si", "Si", "Si", "C", "C", "C", "C", "Si", "Si", "Si", "Si", "C", "C", "C", "C", "Si", "Si", "Si", "La", "La", "La", "La", "La", "La", "La", "La", "La", "La", "La", "La"], "cartesian_positions_angstrom": [[6.632, 2.855, -11.66], [3.378, 1.218, -10.315], [3.565, 4.769, -10.311], [5.977, 4.087, -9.832], [1.515, 0.922, -7.887], [6.126, 3.652, -8.012], [3.125, 1.68, -7.266], [7.698, 4.404, -7.236], [4.561, 4.447, -7.275], [6.186, 1.869, -7.248], [4.749, 0.849, -7.838], [3.047, 3.445, -7.825], [3.09, 1.744, -5.348], [4.592, 4.445, -5.364], [6.162, 1.808, -5.355], [7.691, 4.428, -5.345], [4.634, 0.882, -4.726], [6.139, 3.57, -4.722], [1.535, 0.889, -4.727], [3.075, 3.532, -4.728], [4.614, 0.888, -2.832], [6.152, 3.552, -2.832], [1.538, 0.888, -2.832], [3.076, 3.552, -2.832], [0.0, 0.0, -2.209], [7.69, 2.664, -2.209], [6.152, 5.327, -2.209], [4.614, 2.664, -2.209], [0.0, 0.0, -0.315], [7.69, 2.664, -0.315], [6.152, 5.327, -0.315], [4.614, 2.664, -0.315], [4.614, 0.888, 0.315], [6.152, 3.552, 0.315], [1.538, 0.888, 0.315], [3.076, 3.552, 0.315], [4.614, 0.888, 2.203], [6.152, 3.552, 2.203], [1.538, 0.888, 2.203], [3.076, 3.552, 2.203], [3.076, 1.776, 2.826], [4.614, 4.44, 2.826], [6.152, 1.776, 2.826], [7.69, 4.44, 2.826], [3.078, 1.772, 4.724], [4.616, 4.437, 4.724], [6.154, 1.773, 4.723], [7.692, 4.437, 4.724], [4.617, 0.884, 5.345], [6.154, 3.547, 5.345], [1.539, 0.884, 5.345], [3.079, 3.547, 5.371], [1.572, 0.864, 7.238], [6.155, 3.583, 7.238], [4.586, 0.865, 7.238], [3.081, 3.546, 7.275], [4.633, 2.649, 7.853], [7.68, 2.65, 7.851], [6.155, 0.008, 7.851], [3.079, -0.004, 7.87], [7.493, 2.546, 9.713], [6.146, 0.217, 9.716], [4.822, 2.531, 9.72], [3.081, -0.018, 10.49], [3.069, 3.522, 12.104], [6.211, 1.748, 12.233], [6.218, 5.161, 14.156], [0.169, 1.602, 15.658], [3.07, 3.284, 15.6], [4.599, 0.574, 18.056], [1.591, 2.42, 19.094], [4.77, 4.228, 18.048], [5.534, 2.241, 21.522], [2.87, 4.256, 21.524], [2.857, 0.25, 21.57]]}}], "notes_on_the_results": {"notes": ["the search could add or remove atoms at the chemical potentials given, as if from a reservoir, and the interface energy includes what that gained; had the two crystals been their only source, with pure elements left over, the same cells would give 1.15 J/m², or less if those elements reacted in turn", "in cell 1 the thin contact has sheared, changed its structure or lost its order, as most atoms in its middle have left its crystal's sites, and the interface energy includes what that gained"]}, "run_times": ["structure search with the learned potential PET-MAD, 2 runs (75 to 92 atoms): 479 to 555 s each on 16 vCPUs (AMD EPYC).", "r²SCAN relaxation in our DFT code (75 atoms): 169 s on 16 vCPUs (AMD EPYC).", "r²SCAN single point in our DFT code (75 atoms): 202 s on 16 vCPUs (AMD EPYC)."]}